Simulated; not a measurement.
{"formula": "HfTiPd", "space_group": "P4/mmm", "property": "electric field gradients and quadrupole couplings", "method": {"name": "r²SCAN", "program": "our DFT code", "known_error": "In our tests on 74 crystals, 83 quadrupole couplings of various elements lay typically 10% from the measured ones, and within 25% four times in five, though small ones can be far off."}, "notes": ["The gradients are for atoms at rest. Vzz is the tensor's principal value of largest size. A coupling is the size of eQVzz/h, for the isotope's tabulated quadrupole moment Q (Stone, IAEA, INDC(NDS)-0833, 2021). A site's number counts its element's sites in the structure's order.", "Spin–orbit coupling is left out, which can move the gradients at and beside Hf. In our tests it moved some heavy elements' by next to nothing, and Bi's in Bi₂Se₃ by over half."], "caution": "Some of these results are doubtful; see the notes after them.", "structure": {"cell": {"a": 3.16, "c": 10.608}, "sites": [["Hf", "2g", 0, 0, 0.3291], ["Ti", "2h", 0.5, 0.5, 0.1505], ["Pd", "1a", 0, 0, 0], ["Pd", "1d", 0.5, 0.5, 0.5]], "relaxed_in": "r²SCAN", "starting_structure": "a calculated one from the Open Quantum Materials Database"}, "values": {"sites": {"Hf": {"Vzz_1e21_V_per_m2": 4.08, "asymmetry": 0.0, "isotope": "177Hf", "quadrupole_coupling_size_MHz": 332, "highest_NQR_line_MHz": 71.2}, "Ti": {"Vzz_1e21_V_per_m2": 1.39, "asymmetry": 0.0, "Vzz_axis": "along c", "isotope": "49Ti", "quadrupole_coupling_size_MHz": 8.28, "highest_NQR_line_MHz": 1.77}, "Pd1": {"Vzz_1e21_V_per_m2": -7.76, "asymmetry": 0.0, "isotope": "105Pd", "quadrupole_coupling_size_MHz": 124, "highest_NQR_line_MHz": 37.2}, "Pd2": {"Vzz_1e21_V_per_m2": -4.84, "asymmetry": 0.0, "isotope": "105Pd", "quadrupole_coupling_size_MHz": 77.2, "highest_NQR_line_MHz": 23.2}}}, "ground_state": {"method": "r²SCAN", "program": "our DFT code", "energy_above_hull_meV_per_atom": 17, "magnetic_order": "none"}, "notes_on_the_results": {"notes": ["The gradient at Pd1 and Pd2 is what is left of large parts that cancel. In our repeats of gradients over 0.3 × 10²¹ V/m² that passed our other checks, our DFT code's and VASP's sizes differed by over a quarter at 3 of 36 sites of Pd and 12 of 55 of Pt.", "At Hf, Pd1 and Pd2, a coarser mesh of k-points may change the gradient by up to a quarter, or by 0.04 × 10²¹ V/m² where it is small."]}, "run_times": {"this_property": ["Our DFT code, r²SCAN single point with electric field gradients (6 atoms, 3,610 k-points): 8 s on 16 vCPUs (AMD EPYC).", "Our DFT code, r²SCAN single point with electric field gradients (6 atoms, 1,734 k-points): 27 s on 4 vCPUs (Intel Xeon).", "Together these used 3.9 vCPU-minutes."]}}